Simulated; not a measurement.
{"formula": "RuAl", "space_group": "Pm-3m", "property": "the elastic constants, and the bulk, shear and Young's moduli", "method": {"name": "small strains, starting from the crystal as relaxed in revPBE", "program": "our DFT code", "run_in": "revPBE", "as_run": ["Our DFT code strained the relaxed crystal, in revPBE."], "in_general": "The cell is strained slightly along each independent direction, its atoms are relaxed, and the elastic constants are read from the stresses, in the ground state's own method and magnetic order. The moduli are Hill's means for a dense polycrystal at 0 K. They say how a perfect crystal gives at first, and nothing of when it yields or breaks. Our DFT code, VASP or ABINIT gives the forces and stresses, and our own scripts fit the constants to them. Outside our DFT code they also relax the atoms, and they correct VASP's stress for its cutoff."}, "notes": ["Our DFT code strained the relaxed crystal, in revPBE."], "values": {"bulk_modulus_in_GPa": 198, "shear_modulus_in_GPa": 103, "Young's_modulus_in_GPa": 264}, "structure": {"cell": {"a": 3.017}, "sites": [["Ru", "1a", 0, 0, 0], ["Al", "1b", 0.5, 0.5, 0.5]], "relaxed_in": "revPBE", "starting_structure": "a measured one from the Crystallography Open Database"}, "notes_on_the_results": {"notes": ["Elastic constants in GPa (atoms relaxed under strains of about 2%): C₁₁ = 306, C₁₂ = 144, C₄₄ = 121.", "A polycrystal, by Hill's mean: bulk modulus 198 GPa, shear modulus 103 GPa, Young's modulus 264 GPa, Poisson's ratio 0.28."]}, "run_times": {"this_calculation": ["Our DFT code, revPBE relaxation in a fixed cell for the elastic constants, 2 runs (2 atoms, 27×27×27 k-mesh, 1 step): 6 to 7 s each on 16 vCPUs (AMD EPYC)."]}}